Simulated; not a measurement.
{"film": "amorphous In–Zn oxide (In:Zn = 1:3)", "defect": "one added H", "series": "Added H atoms in amorphous In–Zn oxide (In:Zn = 1:3), from site to site", "method": "Plane-wave PAW DFT in our DFT code, at the one k-point (¼, ¼, ¼) and at the film's own fixed lattice. r²SCAN found the structures, with the middle of a smooth cutoff at 330 eV in the searches and then at 540 eV. HSE06, DD-PBE0 and HISS are single points at those structures, at 510 eV. DD-PBE0 has 1/ε∞ = 0.252 of exact exchange, by the film's calculated ε∞, and HISS is a double range-separated hybrid. An even number of electrons was relaxed without spin, and then tested for a lower magnetic state in r²SCAN, but in the hybrids only at saddles with a narrow gap. \"HSE06, relaxed\" is no single point, but has each structure converged again in HSE06. At each charge DFT relaxed starting structures about the site, and for a full shell that stayed there a learned potential proposed more. The lowest form at the site was taken, which needn't be the lowest in the cell. Where hops were searched, it then settled, step by step, into any lower minimum that it reaches with its electrons kept, either over less than 0.2 eV or, if that minimum is no hop away, by a way no higher than its lowest hop. Values are for the settled form unless they say otherwise. H was searched throughout one sphere, of radius 3.5 Å about an O, so its forms lie at different places. At +1 it's a hydroxyl. At −1 it was searched as H⁻ on metal, and separately as a hydroxyl beside two electrons that metals trap within 4.2 Å of the H, and a level takes the lower of those in each method unless it says otherwise. That second search mostly began by drawing two metals together as the O between them made way. It had no learned potential, hops or settling, so how fast its form arises is unknown, and charge 0 wasn't started from it. A hop moves an O or H by over 1.5 Å to another site, or changes what an H is bonded to. It keeps any trapped electrons at every minimum and saddle on its way, and in r²SCAN has a barrier back of at least 0.15 eV. Its barrier is r²SCAN's highest saddle over the start, with no zero-point energy or correction for images. Where it has several, those within 0.1 eV of that one were tested too, and some lower ones, as where its prefactor is large. Its rate adds the waiting time over any of them that lengthens the wait by a quarter or more in some method. An untested one may still be the slowest. A rate is along that one way, and counts no time in any minimum but the start. A hop's end may fall further. A single hop may be undone, so these aren't the activation energies of diffusion. Climbing-image nudged elastic bands (NEBs) ran towards the likeliest neighbouring minima. A saddle was sought at each hump, and any that converged was relaxed down both sides, until saddles, or NEBs with no hump, joined the two ends, or a few rounds had run. The lowest hops found are given, with each sort of end in turn. Rates are from harmonic transition-state theory with quantum modes and no thermal expansion, times Skodje and Truhlar's tunnelling factor for a parabolic barrier. A prefactor is one saddle's rate divided by exp(−barrier/kT), so it includes the zero-point energy, which the barrier leaves out. Every method's rate has r²SCAN's prefactor, in which any other mode within 15 cm⁻¹ of zero counts as 15. The modes are the whole cell's, at the lower cutoff. Structures and charges are r²SCAN's. In, Ga and Zn count as bonded to O within 2.65, 2.35 and 2.5 Å, and to H within 2.45, 2.2 and 2.25. A bond to O is broken or made if it passes that by 0.15 Å on both sides. Coordinates are in Å from the O, the vacant site, the H or the middle of two H.", "film's_making": "The film is modelled by 7 cubic, periodic and stoichiometric cells of 153 atoms, with no surface and no hydrogen of their own. A learned potential cooled each from a melt, at 30 K/ps from 1,900 to 700 K, at no pressure. Most compositions were cooled more slowly, but those like this one then tend to crystallise. 3 more of this film's cells were dropped for beginning to crystallise. r²SCAN relaxed the cells to zero pressure, though a cube keeps a shear stress of about 1 GPa, and aged them: it put a vacancy (neutral, and +2) or a proton at each O, or a hydride beside each metal atom, relaxed, undid that and relaxed again, and kept any form that was over 0.04 eV lower with no O–O or metal–metal bond. A wider search can still find lower ones. A sputtered or ALD film isn't made so, and its structure may differ.", "known_errors": "At 34 sites r²SCAN's search was repeated with twice the effort and another seed. Of their 50 lowest barriers, 37 stayed within 0.05 eV. The rest moved by a median of 24%, and three several-fold, mostly as the defect began in another form. At the full cutoff and with opposite finite differences, 12 hops' r²SCAN prefactors moved by 0.08 of a decade (root mean square; 20%), but the harmonic approximation itself wasn't tested. Converged again in cells eight times as large, in r²SCAN at the lower cutoff, 61 barriers moved by 0.10 eV (root mean square; 12% of their mean), and most where the defect rearranges the film widely. Nine more had saddles whose filled level lay over r²SCAN's conduction edge or within 0.3 eV of it, and at least four of those ionised. Even with their electrons kept at the defect, the nine fell by 25% on average (17% in HSE06 at those structures), and two by over 75%. At the same structures, 31 r²SCAN barriers differed in VASP by 0.05 eV (root mean square; 6%). Against the RPA at the same structures, 36 barriers of defects with H were on average 12% lower in r²SCAN, and 7 to 8% in HSE06 and DD-PBE0, while HISS's scattered by 12%. For 24 of bare vacancies, the root mean square difference was 5% in HSE06 and DD-PBE0, 10% in r²SCAN and 14% in HISS. ", "lab_check": "We found no measurement of single hops in a film, or of H⁻'s, so only H⁺'s long-range diffusion was tested. For H⁺ in crystalline In₂O₃, HSE06's diffusivity at 450 °C was 6 times the measured one, within our bar of 30 times, but its activation energy was 44% (0.21 eV) too high, which misses our bar of 25%. In amorphous InGaZnO₄, HSE06's diffusivity (a geometric mean of eight cells) was off from four measured ones by a factor of 12 (from the logarithms' root mean square), within the bar of 30, being about 12 times too low at 100 °C and 19 times too high at 400. Its activation energy was 54% (0.44 eV) over the slope through those four, which misses the bar of 25%, and the other methods' were 46 to 68% over. The search was widened after the first comparison, in which HSE06 had a factor of 14 and 61%. The four are from one study, by way of a later paper's figure, of films rich in H whose ratio we took to be 1:1:1, and don't lie on one line: deuterium's slope up to 200 °C is 0.89 eV, and H's from 300 °C is 1.29. In crystalline ZnO, where we set no bar as measured slopes disagree, HSE06's diffusivity at 300 °C was about 85 times two measured ones, which traps may lower. Models of films' anneals and transistors' drift that were built on like calculations have missed their tests against measurements.", "cell": {"atoms": "In18 Zn54 O81", "side_Å": 12.46, "film's_density_g/cm³": 6.03}, "site": "cell 6, site 104, an O that was chosen at random, apart from its cell's others", "charges": [{"charge": "+1", "start": {"hydrogen_is": "a hydroxyl", "hydrogen": [{"nearest_O_Å": 1.001, "next_O_Å": 1.65, "between_those_O_Å": 2.61, "nearest_O's_metals": "Zn at 1.94 Å (4 O), In at 2.07 Å (6 O)", "Bader_charge_e": 0.62}]}, "search": "33 relaxations at neighbouring places, 43 NEBs and 49 saddles", "hops": [{"hop": "the proton moves to another O", "saddles_on_the_way": 2, "H_moves_Å": [1.48], "film's_change": {"furthest_move": "Zn by 1.17 Å", "move_over_0.5_Å": "1 Zn and 1 O", "bonds_broken": "2 Zn–O", "bonds_made": "1 In–O and 1 Zn–O"}, "saddle": {"its_unstable_mode_moves_most": "H", "hydrogen": [{"nearest_O_Å": 1.215, "next_O_Å": 1.22, "between_those_O_Å": 2.41, "nearest_O's_metals": "Zn at 1.92 Å (4 O), In at 2.06 Å (6 O), In at 2.62 Å (6 O)", "Bader_charge_e": 0.62}], "atoms_within_3.5_Å_of_the_moving_H_xyz": "H 0.00 0.00 0.00; O 0.88 0.59 -0.60; O -0.66 -0.61 0.83; Zn 2.13 -0.16 0.66; Zn 0.39 -1.69 -1.66; Zn -0.21 0.26 2.47; O 1.66 -2.03 -0.16; In 0.62 2.56 -0.05; O -0.80 2.04 1.63; O -0.92 -0.59 -2.51; Zn -2.11 -1.72 0.76; O 1.80 -0.17 2.57; Zn -2.64 -0.09 -2.01; O 2.10 -1.06 -2.58; In -2.80 1.53 1.41", "imaginary_wavenumber_cm⁻¹": 826}, "end": {"hydrogen_is": "a hydroxyl", "hydrogen": [{"nearest_O_Å": 0.986, "next_O_Å": 1.84, "between_those_O_Å": 2.76, "nearest_O's_metals": "Zn at 1.87 Å (3 O), Zn at 1.95 Å (4 O)", "Bader_charge_e": 0.61}]}, "end_over_the_start_eV": {"r²SCAN": 0.63, "HSE06": 0.7, "DD-PBE0": 0.7, "HISS": 0.77, "HSE06, relaxed": 0.7}, "barrier_eV": {"r²SCAN": 0.82, "HSE06": 0.9, "DD-PBE0": 0.91, "HISS": 1.03, "HSE06, relaxed": 0.89}, "barrier's_range_across_methods": {"eV": 0.21, "percent_of_their_mean": 23}, "zero-point_change_eV": -0.14, "rates": {"100 °C": {"prefactor_THz": 1400.0, "log10_of_the_rate_per_second": {"r²SCAN": 4.1, "HSE06": 3.0, "DD-PBE0": 2.9, "HISS": 1.3, "HSE06, relaxed": 3.1}, "range_in_decades": 2.8, "H's_rate_over_D's": 3.4}, "250 °C": {"prefactor_THz": 490.0, "log10_of_the_rate_per_second": {"r²SCAN": 6.8, "HSE06": 6.0, "DD-PBE0": 6.0, "HISS": 4.8, "HSE06, relaxed": 6.1}, "range_in_decades": 2.0, "H's_rate_over_D's": 2.4}, "400 °C": {"prefactor_THz": 280.0, "log10_of_the_rate_per_second": {"r²SCAN": 8.3, "HSE06": 7.7, "DD-PBE0": 7.7, "HISS": 6.7, "HSE06, relaxed": 7.8}, "range_in_decades": 1.6, "H's_rate_over_D's": 2.0}}}, {"hop": "the proton moves to another O", "saddles_on_the_way": 2, "at_the_highest": "a rearrangement on the way", "H_moves_Å": [0.83], "film's_change": {"furthest_move": "Zn by 2.39 Å", "move_over_0.5_Å": "3 Zn, 3 In and 6 O", "bonds_broken": "4 In–O and 6 Zn–O", "bonds_made": "2 In–O and 6 Zn–O"}, "saddle": {"its_unstable_mode_moves_most": "H", "hydrogen": [{"nearest_O_Å": 0.977, "next_O_Å": 1.78, "between_those_O_Å": 2.75, "nearest_O's_metals": "Zn at 1.97 Å (4 O), In at 2.05 Å (6 O)", "Bader_charge_e": 0.59}], "atoms_within_3.5_Å_of_the_moving_H_xyz": "H 0.00 0.00 0.00; O 0.51 0.35 0.75; O -1.19 -0.58 -1.19; Zn -1.87 1.12 -0.25; Zn -0.01 -2.15 -0.70; Zn 0.77 -1.00 2.16; O 1.65 -1.25 -1.40; In 0.58 2.38 1.07; O 1.08 -2.45 0.92; In 1.80 0.78 -2.04; O 1.26 2.53 -1.00; O -3.07 0.03 0.77; Zn -0.84 -0.43 -3.14; O -1.46 2.92 -0.41; O -1.05 -1.30 2.90; Zn 2.80 -1.84 0.10; O -1.34 1.74 2.64; Zn -3.23 -0.74 -1.08", "imaginary_wavenumber_cm⁻¹": 58}, "end": {"hydrogen_is": "a hydroxyl", "hydrogen": [{"nearest_O_Å": 0.985, "next_O_Å": 1.84, "between_those_O_Å": 2.78, "nearest_O's_metals": "Zn at 2.03 Å (4 O), Zn at 2.04 Å (4 O), Zn at 2.06 Å (4 O)", "Bader_charge_e": 0.59}]}, "end_over_the_start_eV": {"r²SCAN": 0.71, "HSE06": 0.63, "DD-PBE0": 0.63, "HISS": 0.52, "HSE06, relaxed": 0.62}, "barrier_eV": {"r²SCAN": 1.53, "HSE06": 1.58, "DD-PBE0": 1.59, "HISS": 1.61, "HSE06, relaxed": 1.59}, "barrier's_range_across_methods": {"eV": 0.08, "percent_of_their_mean": 5}, "zero-point_change_eV": -0.01, "rates": {"100 °C": {"prefactor_THz": 100.0, "log10_of_the_rate_per_second": {"r²SCAN": -6.6, "HSE06": -7.4, "DD-PBE0": -7.4, "HISS": -7.7, "HSE06, relaxed": -7.4}, "range_in_decades": 1.1, "H's_rate_over_D's": 0.9}, "250 °C": {"prefactor_THz": 130.0, "log10_of_the_rate_per_second": {"r²SCAN": -0.6, "HSE06": -1.2, "DD-PBE0": -1.2, "HISS": -1.4, "HSE06, relaxed": -1.2}, "range_in_decades": 0.8, "H's_rate_over_D's": 0.9}, "400 °C": {"prefactor_THz": 140.0, "log10_of_the_rate_per_second": {"r²SCAN": 2.7, "HSE06": 2.3, "DD-PBE0": 2.3, "HISS": 2.1, "HSE06, relaxed": 2.3}, "range_in_decades": 0.6, "H's_rate_over_D's": 0.9}}}, {"hop": "the proton moves to another O", "saddles_on_the_way": 1, "H_moves_Å": [2.69], "film's_change": {"furthest_move": "Zn by 2.48 Å", "move_over_0.5_Å": "3 Zn, 6 O and 3 In", "bonds_broken": "4 In–O and 6 Zn–O", "bonds_made": "2 In–O and 6 Zn–O"}, "saddle": {"its_unstable_mode_moves_most": "Zn", "hydrogen": [{"nearest_O_Å": 0.974, "next_O_Å": 2.11, "between_those_O_Å": 3.02, "nearest_O's_metals": "Zn at 2.01 Å (4 O), In at 2.08 Å (6 O)", "Bader_charge_e": 0.58}], "atoms_within_3.5_Å_of_the_moving_H_xyz": "H 0.00 0.00 0.00; O 0.93 0.12 -0.26; O -2.08 -0.10 -0.36; Zn -1.09 0.95 -1.73; Zn 1.60 -1.22 1.08; O -0.55 1.58 1.60; O -0.26 -1.48 1.80; In 1.28 2.15 0.00; O -0.53 -0.82 -2.48; Zn -1.83 -1.87 0.69; Zn -0.15 0.16 2.79; Zn 0.71 -2.16 -1.76; In -2.60 1.04 1.39; O 1.83 -2.62 -0.19; O -0.72 2.78 -1.52; Zn -2.49 -1.01 -2.11", "imaginary_wavenumber_cm⁻¹": 35}, "end": {"hydrogen_is": "a hydroxyl", "hydrogen": [{"nearest_O_Å": 1.025, "next_O_Å": 1.52, "between_those_O_Å": 2.54, "nearest_O's_metals": "Zn at 1.98 Å (3 O), Zn at 2.03 Å (4 O), In at 2.16 Å (5 O)", "Bader_charge_e": 0.62}]}, "end_over_the_start_eV": {"r²SCAN": 0.72, "HSE06": 0.62, "DD-PBE0": 0.63, "HISS": 0.55, "HSE06, relaxed": 0.62}, "barrier_eV": {"r²SCAN": 1.55, "HSE06": 1.65, "DD-PBE0": 1.65, "HISS": 1.68, "HSE06, relaxed": 1.65}, "barrier's_range_across_methods": {"eV": 0.13, "percent_of_their_mean": 8}, "zero-point_change_eV": 0.01, "rates": {"100 °C": {"prefactor_THz": 13.0, "log10_of_the_rate_per_second": {"r²SCAN": -7.8, "HSE06": -9.1, "DD-PBE0": -9.1, "HISS": -9.6, "HSE06, relaxed": -9.1}, "range_in_decades": 1.8, "H's_rate_over_D's": 0.9}, "250 °C": {"prefactor_THz": 18.0, "log10_of_the_rate_per_second": {"r²SCAN": -1.7, "HSE06": -2.6, "DD-PBE0": -2.6, "HISS": -2.9, "HSE06, relaxed": -2.6}, "range_in_decades": 1.3, "H's_rate_over_D's": 0.9}, "400 °C": {"prefactor_THz": 21.0, "log10_of_the_rate_per_second": {"r²SCAN": 1.7, "HSE06": 1.0, "DD-PBE0": 1.0, "HISS": 0.7, "HSE06, relaxed": 1.0}, "range_in_decades": 1.0, "H's_rate_over_D's": 0.9}}}], "notes": ["It also shifts to and from a neighbouring place, over less than 0.2 eV and with too low a barrier back to count as a hop."]}, {"charge": "−1", "start": {"hydrogen_is": "H on metal", "hydrogen": [{"nearest_O_Å": 2.395, "its_metals": "Zn at 1.68 Å (3 O), In at 1.86 Å (6 O), Zn at 2.24 Å (4 O)", "Bader_charge_e": -0.45}]}, "search": "22 relaxations at neighbouring places, 12 NEBs and 21 saddles", "ionising": "It can give electrons to the conduction band, as it becomes a hydroxyl. In r²SCAN the lowest such way found has its top 0.73 eV over the start. That is only an upper bound, and has no rate, since the band lies well over its true edge at this k-point.", "hops": [{"hop": "from H on metal to a hydroxyl", "saddles_on_the_way": 2, "H_moves_Å": [2.79], "film's_change": {"furthest_move": "O by 1.16 Å", "move_over_0.5_Å": "1 O", "bonds_broken": "1 In–O and 1 Zn–O", "bonds_made": "1 Zn–O"}, "saddle": {"its_unstable_mode_moves_most": "H", "hydrogen": [{"nearest_O_Å": 1.489, "its_metals": "In at 1.84 Å (5 O), In at 2.36 Å (4 O)", "Bader_charge_e": -0.07}], "atoms_within_3.5_Å_of_the_moving_H_xyz": "H 0.00 0.00 0.00; O 0.61 0.35 -1.31; In -0.60 -0.38 1.70; In -1.40 0.46 -1.85; Zn 0.95 2.19 -0.78; O 1.55 -1.04 2.13; O -0.56 -2.68 0.94; In 1.59 -2.42 0.52; Zn 2.08 0.99 1.97; Zn 1.73 -0.87 -2.41; O -1.92 -1.49 -1.98; O 0.45 1.67 2.73; O 2.61 1.93 0.22; O -2.40 2.00 -0.92; O 1.43 -2.56 -1.54; O -2.26 1.00 2.21; O -0.25 3.34 0.32; Zn -1.68 -2.85 -0.63; Zn -1.10 2.63 1.92", "imaginary_wavenumber_cm⁻¹": 683}, "end": {"hydrogen_is": "a hydroxyl", "hydrogen": [{"nearest_O_Å": 0.976, "next_O_Å": 2.67, "between_those_O_Å": 2.97, "nearest_O's_metals": "Zn at 2.02 Å (4 O), Zn at 2.16 Å (4 O), In at 2.19 Å (4 O)", "Bader_charge_e": 0.51}], "trapped_electrons": {"of_the_highest_filled_level": "In with 4 O has 20% (and gains 0.76 e)"}}, "end_over_the_start_eV": {"r²SCAN": -0.15, "HSE06": -0.19, "DD-PBE0": -0.16, "HISS": 0.06, "HSE06, relaxed": -0.2}, "barrier_eV": {"r²SCAN": 0.57, "HSE06": 0.57, "DD-PBE0": 0.58, "HISS": 0.7, "HSE06, relaxed": 0.57}, "barrier's_range_across_methods": {"eV": 0.13, "percent_of_their_mean": 22}, "zero-point_change_eV": -0.1, "rates": {"100 °C": {"prefactor_THz": 240.0, "log10_of_the_rate_per_second": {"HSE06": 6.7, "DD-PBE0": 6.5, "HISS": 4.9, "HSE06, relaxed": 6.6}, "range_in_decades": 1.8, "H's_rate_over_D's": 2.5}, "250 °C": {"prefactor_THz": 110.0, "log10_of_the_rate_per_second": {"HSE06": 8.6, "DD-PBE0": 8.5, "HISS": 7.3, "HSE06, relaxed": 8.5}, "range_in_decades": 1.3, "H's_rate_over_D's": 1.9}, "400 °C": {"prefactor_THz": 80.0, "log10_of_the_rate_per_second": {"HSE06": 9.6, "DD-PBE0": 9.6, "HISS": 8.7, "HSE06, relaxed": 9.6}, "range_in_decades": 1.0, "H's_rate_over_D's": 1.6}}, "notes": ["At the saddle, in r²SCAN, the highest filled level lies over the conduction edge or within 0.3 eV of it, so in a larger cell the band may take its electrons.", "At the end, in r²SCAN and HSE06, the highest filled level lies over the conduction edge or within 0.3 eV of it, so in a larger cell the band may take its electrons."]}, {"hop": "H moves among the metals", "saddles_on_the_way": 1, "H_moves_Å": [2.6], "film's_change": {"furthest_move": "O by 2.13 Å", "move_over_0.5_Å": "1 O", "bonds_broken": "1 In–O and 1 Zn–O", "bonds_made": "3 In–O and 1 Zn–O"}, "saddle": {"its_unstable_mode_moves_most": "H", "hydrogen": [{"nearest_O_Å": 1.983, "its_metals": "Zn at 1.54 Å (3 O), Zn at 1.94 Å (4 O)", "Bader_charge_e": -0.3}], "atoms_within_3.5_Å_of_the_moving_H_xyz": "H 0.00 0.00 0.00; Zn -0.08 -1.37 -0.69; Zn -0.14 1.59 -1.11; O 1.33 1.42 0.38; O 0.09 -1.74 1.43; O -0.67 0.02 -2.23; In 0.80 0.30 2.37; In 2.81 -0.04 -0.12; O -1.27 0.36 2.57; O -2.89 -0.42 0.12; O -1.52 2.61 -0.14; In -1.98 -1.58 1.74; O 2.51 -0.81 1.85; In -2.63 -0.57 -2.01; O -0.15 -2.96 -1.67", "imaginary_wavenumber_cm⁻¹": 365}, "end": {"hydrogen_is": "H on metal", "hydrogen": [{"nearest_O_Å": 2.382, "its_metals": "Zn at 1.78 Å (3 O), In at 1.89 Å (4 O), Zn at 1.91 Å (3 O)", "Bader_charge_e": -0.45}]}, "end_over_the_start_eV": {"r²SCAN": 0.4, "HSE06": 0.49, "DD-PBE0": 0.49, "HISS": 0.54, "HSE06, relaxed": 0.49}, "barrier_eV": {"r²SCAN": 1.67, "HSE06": 1.81, "DD-PBE0": 1.82, "HISS": 2.01, "HSE06, relaxed": 1.8}, "barrier's_range_across_methods": {"eV": 0.34, "percent_of_their_mean": 18}, "zero-point_change_eV": -0.06, "rates": {"100 °C": {"prefactor_THz": 160.0, "log10_of_the_rate_per_second": {"HSE06": -10.3, "DD-PBE0": -10.4, "HISS": -12.9, "HSE06, relaxed": -10.1}, "range_in_decades": 2.8, "H's_rate_over_D's": 1.5}, "250 °C": {"prefactor_THz": 130.0, "log10_of_the_rate_per_second": {"HSE06": -3.3, "DD-PBE0": -3.4, "HISS": -5.2, "HSE06, relaxed": -3.2}, "range_in_decades": 2.0, "H's_rate_over_D's": 1.4}, "400 °C": {"prefactor_THz": 120.0, "log10_of_the_rate_per_second": {"HSE06": 0.5, "DD-PBE0": 0.4, "HISS": -1.0, "HSE06, relaxed": 0.6}, "range_in_decades": 1.6, "H's_rate_over_D's": 1.4}}, "notes": ["At the saddle, in r²SCAN, the highest filled level lies over the conduction edge or within 0.3 eV of it, so in a larger cell the band may take its electrons."]}]}], "note_on_the_runs": "A run of rough relaxations has up to four, with the time of all and the steps of the longest.", "run_times": ["rough r²SCAN relaxations of a search, in our DFT code, 10 runs (154 atoms): 90 to 458 s each on 8 vCPUs (AMD EPYC).", "rough r²SCAN bands, with their saddles and descents, in our DFT code, 55 runs (154 atoms): 209 to 2,512 s each on 8 vCPUs (AMD EPYC, Intel Xeon).", "rough r²SCAN relaxations of a search, in our DFT code, 6 runs (154 atoms): 164 to 670 s each on 4 vCPUs (AMD EPYC, Intel Xeon).", "r²SCAN saddle search and single point, in our DFT code, 6 runs (154 atoms): 161 to 656 s each on 8 vCPUs (AMD EPYC, Intel Xeon).", "single points in HSE06, DD-PBE0, HISS, with the search for lower states, in our DFT code, 5 runs (154 atoms): 34 to 134 s each on one H100.", "HSE06 saddle search and single point, in our DFT code, 4 runs (154 atoms): 24 to 46 s each on one H100.", "r²SCAN relaxation and single point, in our DFT code, 5 runs (154 atoms): 190 to 256 s each on 8 vCPUs (AMD EPYC, Intel Xeon).", "HSE06 relaxation and single point, in our DFT code (154 atoms): 18 s on one H100.", "the whole cell's rough r²SCAN force constants, by finite differences, in our DFT code, 5 runs (154 atoms): 142 to 173 s each on one H100.", "single points in HSE06, DD-PBE0, HISS, with the search for lower states, in our DFT code, 5 runs (154 atoms): 33 to 83 s each on one H200.", "HSE06 relaxation and single point, in our DFT code, 4 runs (154 atoms): 18 to 20 s each on one H200.", "the whole cell's rough r²SCAN force constants, by finite differences, in our DFT code, 2 runs (154 atoms): 140 to 171 s each on one H200.", "HSE06 saddle search and single point, in our DFT code (154 atoms): 23 s on one H200."]}